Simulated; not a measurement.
{"fragment": "AlH3(N(CH3)3)", "formula": "AlC3H12N", "covered_by": "(EtCp)*, 5 in the cell, or 3.0 a nm²", "abbreviations": {"EtCp": "ethylcyclopentadienyl, C7H9"}, "face": "NiAl(110)", "about": "Part of a network of reactions for the thermal atomic layer deposition of NiAl on itself. The slab was cut from the crystal at rev-vdW-DF2's lattice (a = 2.881 Å), and is 6.2 Å thick, with its lowest 50% of atoms held and Al and Ni outermost. In rev-vdW-DF2 it had the lowest surface energy of 8 endings of 5 low-index faces that aren't polar, each in its smallest cell, at chemical potentials midway between those of the film's equilibria with its two neighbouring solids. In rev-vdW-DF2's tests of this slab with Cl, CO and an adatom, a finer k-mesh than the energies' moved an energy of adsorption by up to 0.02 eV (1.2%), a wider cell (where the site was the same) by 0.01 eV (1.1%), and more held layers by 0.04 eV (2.9%), where the percentages are of those energies' mean size.", "method": "Plane-wave PAW DFT in our DFT code. rev-vdW-DF2 made the structures and vibrations, from starts that learned potentials proposed, and r²SCAN+rVV10, optB88-vdW and RPBE are single points on those structures. optB88-vdW is close kin to rev-vdW-DF2, so their agreement shows little. RPBE has no dispersion, so it binds large fragments too weakly, to the slab and to each other. A star marks what is adsorbed. Energies are electronic, with no zero-point energy unless they say so. PET-MAD ran with D3 dispersion. The slab is Al56Ni56, with its lowest 56 atoms held, in a cell of 1.64 nm² by 27.5 Å, with a dipole correction. Its k-mesh is 2×2 shifted for structures and 3×3 for energies, which are extrapolated from a Gaussian smearing of 0.2 eV. Each energy had a search for lower electronic states. rev-vdW-DF2's also tested for a magnet, and the other methods have spin only where it found one. In a bond or a structure the slab's atoms are marked (s) and the layer's (l), and z is from the slab's highest atom under the layer alone. Atoms count as bonded within 1.22 times the sum of their covalent radii plus 0.1 Å, and hollows of different stacking aren't told apart. Wavenumbers are with the slab held still, so by the reduced mass the stretch of a bond to one of its atoms is too low, by up to about half where that atom is much the lighter. The layer is held still too, so the stretch of a heavy atom's bond to one of its light atoms can be several times too low. The layer's copies are spectators, and whatever the equation names is added to them. Every structure has that same count, which stay whole on the slab but are arranged anew, and its energy is taken against the layer alone, as its own search arranged it, which needn't be the lowest way. What is added can squeeze the spectators into the rest of a small cell, which can cost more than on a wide face at this coverage. Only a metal atom that is added, bare or in a complex, may bond to spectators, and not if one of its ligands is their like. Any other bond to one counts as another species, and so as another step. Whether such a layer would form, or last at a process's temperature, isn't tested here.", "the_layer_alone_in_rev-vdW-DF2": {"copies_by_their_bonds": {"C to 1 Al; C to 1 Al and 1 Ni; C to 1 Ni (×3)": 1, "C to 1 Al; C to 1 Ni": 1, "C to 1 Al": 1, "C to 1 Al; C to 1 Al and 1 Ni (×2); C to 1 Ni (×2)": 1, "C to 1 Al (×2); C to 1 Ni": 1}}, "known_errors": ["Against 9 binding energies of H, O and small molecules on Ru, Rh and Ir, derived from measurements, the mean absolute error was 0.33 eV (29% of the mean size) in rev-vdW-DF2, 0.49 (43%) in r²SCAN+rVV10, 0.33 (29%) in optB88-vdW and 0.29 (25%) in RPBE. In rev-vdW-DF2, all of them were too strong. RPBE's error is mostly that of NH₃ and two alkanes, which it binds too weakly or not at all. In rev-vdW-DF2, 7 differences between them of over 0.2 eV (0.61 on average) were 25% off, and 100% had the right sign. So rev-vdW-DF2 missed our pass mark (0.2 eV and 25%, with differences under 50% off and 85% right in sign). Trends between faces are barely tested. No measured case had a halogen, a precursor or a large ligand, or was on Mo or a compound.", "In all 26 whole reactions that were checked against tabulated enthalpies (of metal halides, carbonyls and RuO₄), all four methods put the way from the gaseous precursor to the film too far uphill, by a mean 1.6 to 1.9 eV a molecule (47% to 57% of the mean size). Their spread doesn't show this error, and how it's shared among the steps is unknown.", "That check is of clean faces. Among spectators only two values were checked, water's binding among O on Ru and CO's barrier to burning among O on Rh (with 0.44 of a layer, against the measured 0.5), and the mean absolute error was 0.18 eV (20% of the mean size) in rev-vdW-DF2, 0.33 (37%) in r²SCAN+rVV10, 0.18 (21%) in optB88-vdW and 0.27 (30%) in RPBE. These are too few for a pass.", "A lower arrangement may exist. A fragment that is no step's reactant has seldom had such a start.", "Of 161 random states and tops on covered faces, a search twice as long from another seed found one lower by over 0.1 eV for 29 (18%), by 1.12 eV at most, and only a higher one for 25. It found one for 1 of the 2 that had none.", "In 14 random cases with no spin in the narrower cells, VASP's r²SCAN+rVV10 gave the saddles' heights over their two ends within 0.008 eV of this program's on average (1.0% of their mean size), and 0.04 eV at worst."], "search": "The learned potential PET-MAD relaxed 56 starts, and then 64 changes to the lowest. The starts brought the free molecule down onto the layer or into a hole in it, or took its poses from the clean face, so a lower form may lie behind a barrier. One more lay on top of the layer, with its bonds held until DFT took over. Some were set aside, as a spectator rose out of contact with the slab (14 starts); two spectators came within bonding distance (2 starts); it broke up (2 starts). Another learned potential relaxed the lowest again. DFT relaxed 5 of the proposed structures.", "reaction": "AlH3(N(CH3)3)(g) → AlH3(N(CH3)3)*", "its_energy_eV": {"covered": {"rev-vdW-DF2": -1.13, "r²SCAN+rVV10": -1.43, "optB88-vdW": -1.16, "signs": "agree"}, "clean": {"rev-vdW-DF2": -1.94, "r²SCAN+rVV10": -2.34, "optB88-vdW": -1.83, "RPBE": -1.05}}, "rise_from_the_clean_face_eV": {"rev-vdW-DF2": 0.81, "r²SCAN+rVV10": 0.91, "optB88-vdW": 0.67, "signs": "agree"}, "in_rev-vdW-DF2": {"bonded": "Al to 2 Al and 2 Ni; H to 1 Ni (×2)", "bonded_on_the_clean_face": "Al to 2 Al and 2 Ni; H to 1 Ni (×2)", "bonds_to_the_slab_Å": {"Al1–Ni(s)": [2.42, 2.43], "Al1–Al(s)": [2.86, 3.13], "H15–Ni(s)": [1.56], "H16–Ni(s)": [1.59]}, "own_bonds_Å": {"Al1–N6": 2.13, "C2–N6": 1.48, "N6–C7": 1.48, "N6–C11": 1.49, "Al1–H15": 1.83, "Al1–H16": 1.79, "Al1–H17": 1.61}, "bader_charge_e": 0.36, "bader_charges_e": {"Al1": 2.13, "C2": 0.29, "N6": -1.11, "C7": 0.28, "C11": 0.27}, "work_function_eV": {"the_layer_alone": 3.74, "with_it": 3.43}, "wavenumbers_cm-1": "80 91 110 129 151 165 207 252 262 283 320 325 415 419 431 439 489 599 677 813 933 981 994 1041 1070 1080 1085 1205 1223 1236 1384 1389 1423 1427 1431 1436 1452 1453 1462 1464 1590 1807 2920 2924 2930 3006 3008 3017 3045 3054 3094", "to_the_nearest_spectators_Å": ["H10–H(l) 1.99", "H9–H(l) 2.00", "H14–H(l) 2.23"], "structure_Å": "Al1 0.00 0.00 1.79; C2 1.33 -0.19 4.41; H3 2.30 -0.08 3.90; H4 0.87 0.80 4.52; H5 1.48 -0.64 5.40; N6 0.44 -1.05 3.59; C7 1.04 -2.39 3.45; H8 1.00 -2.93 4.41; H9 0.52 -2.97 2.68; H10 2.09 -2.28 3.16; C11 -0.86 -1.18 4.31; H12 -0.68 -1.63 5.30; H13 -1.52 -1.85 3.74; H14 -1.32 -0.19 4.42; H15 -1.15 -1.36 1.35; H16 1.68 0.42 1.33; H17 -0.61 1.22 2.64; Al(s) -1.08 1.60 -0.32; Al(s) 1.24 -1.92 -0.35; Ni(s) 1.26 0.56 -0.20; Ni(s) -1.06 -0.98 -0.17; H(l) 3.11 -3.68 2.18; H(l) -1.23 -3.81 2.20; H(l) -2.51 1.69 4.47"}, "notes": ["Some of the clean face's values are from a cell of another width."], "run_times": ["a search for a fragment's layers with the learned potential PET-MAD (256 atoms): 5,318 s on 16 vCPUs (AMD EPYC).", "anneals by molecular dynamics, and relaxations with a learned potential, and not DFT (192 atoms): 163 s on one shared H100.", "relaxations with a learned potential, and not DFT, 2 runs (192 to 209 atoms): 3 to 4 s each on one shared H100.", "rev-vdW-DF2 relaxation of a slab in our DFT code, 9 runs (192 to 209 atoms): 376 to 1,768 s each on 16 vCPUs (AMD EPYC, Intel Xeon).", "rev-vdW-DF2 single point on a slab in our DFT code, with a search for lower electronic states, 5 runs (192 atoms): 77 to 718 s each on 16 vCPUs (AMD EPYC).", "a search for a fragment's poses with the learned potential PET-MAD (129 atoms): 1,494 s on 16 vCPUs (Intel Xeon).", "a search for a fragment's poses among spectators with the learned potential PET-MAD (209 atoms): 3,310 s on 16 vCPUs (Intel Xeon).", "r²SCAN+rVV10 single point on a slab in our DFT code, with a search for lower electronic states, 2 runs (192 atoms): 382 to 483 s each on 16 vCPUs (AMD EPYC).", "optB88-vdW single point on a slab in our DFT code, with a search for lower electronic states, 2 runs (192 atoms): 108 to 116 s each on 16 vCPUs (AMD EPYC).", "RPBE single point on a slab in our DFT code, with a search for lower electronic states, 2 runs (192 atoms): 93 to 221 s each on 16 vCPUs (AMD EPYC, Intel Xeon).", "rev-vdW-DF2 single point on a slab in our DFT code, with a search for lower electronic states, 2 runs (209 atoms): 616 to 747 s each on 32 vCPUs (Intel Xeon).", "rev-vdW-DF2 force constants of an adsorbate by finite differences in our DFT code, 3 runs (209 atoms): 1,184 to 2,820 s each on 16 vCPUs (Intel Xeon).", "r²SCAN+rVV10 single point on a slab in our DFT code, with a search for lower electronic states, 2 runs (209 atoms): 249 to 536 s each on 32 vCPUs (AMD EPYC, Intel Xeon).", "optB88-vdW single point on a slab in our DFT code, with a search for lower electronic states, 2 runs (209 atoms): 62 to 67 s each on 32 vCPUs (AMD EPYC).", "RPBE single point on a slab in our DFT code, with a search for lower electronic states, 2 runs (209 atoms): 166 to 275 s each on 32 vCPUs (Intel Xeon).", "rev-vdW-DF2 relaxation with a molecule's height held in our DFT code, with the learned potential PET-MAD choosing the steps, 2 runs (209 atoms): 723 to 1,640 s each on 16 vCPUs (Intel Xeon)."]}